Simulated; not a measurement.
{"formula": "Sr4CoO6", "space_group": "R-3c", "property": "dielectric response", "method": {"name": "r²SCAN+U (U = 2.3 eV on Co) finite displacements for the vibrations and the Born charges, by forces and Berry phases, and HSE06 perturbation theory for the electronic permittivity, at 0 K, in its magnetic order and averaged over that order's domains", "program": "dft", "known_error": "In our tests of this method on magnetic insulators in which HSE06 gave a value, most of them with a U, the electronic permittivity was typically 5% from the measured one (12 crystals, whose mean errors reached 10%), and the static one typically 7% (15, many measured at room temperature, whose mean errors reached 21%)."}, "notes": ["Perturbation theory here doesn't take r²SCAN with spin, so the electronic permittivity is HSE06's, on the same structure.", "The indices and the reflectance, at normal incidence, hold well below the gap and above the vibrations, and the polarisability is by Clausius and Mossotti's relation. A single permittivity is a mean over directions, and the single index and the reflectance follow from the mean electronic permittivity. The principal indices are listed lowest first, and the birefringence is their spread.", "Tensors have x along a and y in the plane of a and b, and a Born tensor is that of the atom at its site's listed position, with a row for each direction of the field. An element's sites are numbered in the structure's order.", "The listed frequencies are harmonic, at Γ and transverse, with each degenerate set given once. Stability away from Γ wasn't calculated.", "The remaining notes are on the crystal's structure and ground state.", "In our tests on oxides, the gap in r²SCAN with a U missed measured ones by 0.5 eV on average, and was about as often too wide as too narrow.", "r²SCAN+U can choose the wrong magnetic order, or give one to a crystal that really has none."], "caution": "Some of these results are doubtful; see the notes after them.", "structure": {"cell": {"a": 9.593, "c": 11.82}, "sites": [["Sr", "6a", 0, 0, 0.25], ["Sr", "18e", 0.3703, 0, 0.25], ["Co", "6b", 0, 0, 0], ["O", "36f", 0.0244, 0.1777, 0.4048]], "relaxed_in": "r²SCAN+U (U = 2.3 eV on Co)", "starting_structure": "a guess, made by putting other elements into another crystal's structure, and relaxing or resizing it with learned potentials"}, "values": {"static_permittivity": 15.5, "electronic_permittivity": 4.41, "ionic_permittivity": 11.1, "refractive_index": 2.1, "principal_refractive_indices": [2.085, 2.085, 2.13], "birefringence": 0.045, "reflectance_below_the_gap": 0.126, "electronic_polarisability_Å3_per_formula_unit": 19.9, "static_permittivity_tensor": [[15.6, 0, 0], [0, 15.6, 0], [0, 0, 15.3]], "electronic_permittivity_tensor": [[4.35, 0, 0], [0, 4.35, 0], [0, 0, 4.54]], "born_charges_e": [{"site": "Sr1", "mean": 2.45, "tensor": [[1.6, 0, 0], [0, 1.6, 0], [0, 0, 4.15]]}, {"site": "Sr2", "mean": 2.59, "tensor": [[2.43, 0, 0], [0, 3.06, 0.63], [0, 0.51, 2.29]]}, {"site": "Co", "mean": 2.58, "tensor": [[2.53, 0.01, 0], [-0.01, 2.53, 0], [0, 0, 2.7]]}, {"site": "O", "mean": -2.14, "tensor": [[-1.75, 0.43, -0.34], [0.28, -2.37, 0.67], [-0.27, 0.59, -2.29]]}], "infrared_active_frequencies_cm-1": [112, 136, 143, 144, 170, 191, 205, 247, 292, 358, 368, 378, 391, 394, 445, 446, 492], "permittivity_that_each_adds": [0.59, 0.03, 0.4, 0.59, 0.18, 2.57, 2.3, 2.28, 0.0, 0.01, 0.52, 0.09, 0.16, 0.29, 0.67, 0.39, 0.01], "other_optical_frequencies_cm-1": [77, 108, 117, 119, 158, 164, 167, 175, 222, 225, 231, 244, 285, 311, 321, 345, 367, 418, 438, 440, 450, 482, 490, 517, 520], "highest_polar_longitudinal_frequency_cm-1": 564}, "ground_state": {"method": "r²SCAN+U", "program": "dft", "energy_above_hull_meV_per_atom": 20, "magnetic_order": "ferromagnetic", "kind_of_order_is_decided_in_this_method": false}, "notes_on_the_results": {"notes": ["Of the 11.1 that the ions add to the mean permittivity, 2.57 comes from the vibration at 191 cm⁻¹ (kinetic energy 49% O, 40% Co and 10% Sr), 2.30 from that at 205 cm⁻¹ (41% Sr, 40% O and 19% Co) and 2.28 from that at 247 cm⁻¹ (47% O and 44% Sr). The lowest vibration that adds 0.1 or more is at 112 cm⁻¹ (95% Sr), and adds 0.59. The polar vibrations' mean frequency, weighted by what each adds and taken over inverse squares, is 200 cm⁻¹.", "The lowest optical vibration's kinetic energy is 88% Sr and 12% O, and the highest one's 89% O and 11% Co.", "Where the gap without exact exchange is narrow or closed, as it is here, HSE06's electronic permittivity can be far off.", "The structure's symmetry forbids piezoelectricity.", "For comparison, the crystal was relaxed again and calculated wholly in PBEsol, with a U of 3.32 eV on Co. Its volume there is 2.4% smaller. Its gap on the k-mesh is then 1.04 eV. That gives a mean electronic permittivity of 5.28 and a static one of 17.1, with the lowest vibration at 75 cm⁻¹. That relaxation, and any run in PBEsol with phonons or Berry phases, count in this record's times, but not in its values.", "The remaining notes are on the crystal's structure and ground state.", "The magnetic order is undecided, since the lowest states are too close to rank with confidence.", "The gap depends on the order: in r²SCAN+U and on the same k-points, another state, with opposed spins and no net moment, has a gap that is 0.12 eV wider."]}, "run_times": {"this_property": ["r²SCAN+U finite-difference Γ-point phonons with their ground state (22 atoms, 48 k-points, spin-polarised): 17 min on 16 vCPUs (Intel Xeon).", "r²SCAN+U single point with Berry-phase polarisation, 34 runs (22 atoms, 5×5×5 k-mesh, spin-polarised): 29 s to 2.8 min each on 16 vCPUs, summing to 55 min.", "HSE06 single point (22 atoms, 16 k-points, spin-polarised): 5.8 min on 16 vCPUs (AMD EPYC).", "HSE06 DFPT permittivity and Born charges with their ground state (22 atoms, 16 k-points, further k-points of its own for the field's response, spin-polarised): 13 min on 32 vCPUs (Intel Xeon).", "PBEsol+U single point, 4 runs (22 atoms, spin-polarised): from 15 s (16 k-points, light settings) to 38 s (32 k-points) on 4 vCPUs (Intel Xeon), summing to 1.7 min.", "PBEsol+U search for the lowest filling of the orbitals, 2 runs (22 atoms, 12 k-points, spin-polarised, light settings): 20 s to 4.7 min each on 4 vCPUs (Intel Xeon).", "PBEsol+U relaxation, 2 runs (22 atoms, spin-polarised): 33 s (32 k-points, 7 steps) and 41 s (128 k-points, 2 steps) on 16 vCPUs (Intel Xeon).", "PBEsol+U single point with band energies, 2 runs (22 atoms, 128 k-points, spin-polarised): 16 s (bands at 75 k-points) and 31 s (bands at 10 k-points) on 16 vCPUs.", "PBEsol+U DFPT Γ-point phonons, permittivity and Born charges with their ground state (22 atoms, 80 k-points, 576-point k-mesh for the field's response in a reduced basis, spin-polarised): 26 min on 32 vCPUs (Intel Xeon).", "Together these used 42 vCPU-hours."]}}